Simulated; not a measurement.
{"formula": "LiTl2EuCl6", "space_group": "P2_1/c", "property": "electric field gradients and quadrupole couplings", "method": {"name": "r²SCAN+rVV10", "program": "dft", "known_error": "In our tests on 74 crystals, none a known magnet or with a U, 83 quadrupole couplings lay typically 10% from the measured ones, but small ones can be far off, and in four salts with nearly degenerate d orbitals Fe's Mössbauer splittings were mostly 1.6 to 3 times too large."}, "notes": ["The gradients are for atoms at rest. Vzz is the tensor's principal value of largest size. A coupling is the size of eQVzz/h, for the isotope's tabulated quadrupole moment Q (Stone, IAEA, INDC(NDS)-0833, 2021). A site's number counts its element's sites in the structure's order.", "Spin–orbit coupling is left out, which can move the gradients at and beside Tl and Eu. In our tests it moved some heavy elements' by next to nothing, and Bi's in Bi₂Se₃ by over half.", "We haven't compared a gradient at Tl with measurement, so the known error doesn't cover it.", "The gradients are those of the magnetic state, whose order, uneven filling of the orbitals or slight distortion can give a site a gradient or an asymmetry that the structure's symmetry forbids. Where it makes a site's atoms differ, the largest is given. An NQR line leaves out the hyperfine field of that order, which would split it.", "The remaining notes are on the crystal's structure and ground state.", "r²SCAN puts Eu's filled 4f levels too high, which narrows the gap of a compound of divalent Eu or closes it, and its volume can be 5% too small. It also binds trivalent Eu too weakly, by about 0.6 eV for each Eu atom beyond its usual error, in our test against measurement.", "Beside the open 4f shell of trivalent Ce, Eu or Yb, the gap in r²SCAN+rVV10 usually opens at the 4f levels, and was 4 to 8 times too narrow in our tests on five oxides.", "r²SCAN+rVV10 can choose the wrong magnetic order, or give one to a crystal that really has none."], "caution": "Some of these results are doubtful; see the notes after them.", "structure": {"cell": {"a": 7.194, "b": 7.239, "c": 12.465, "beta": 124.94}, "sites": [["Li", "2a", 0, 0, 0], ["Tl", "4e", 0.2334, 0.0551, 0.7459], ["Eu", "2d", 0.5, 0, 0.5], ["Cl", "4e", 0.1599, 0.2094, 0.4644], ["Cl", "4e", 0.2495, 0.6996, 0.4604], ["Cl", "4e", 0.3182, 0.0039, 0.2427]], "relaxed_in": "r²SCAN+rVV10", "starting_structure": "a guess, made by putting other elements into another crystal's structure, and relaxing or resizing it with learned potentials"}, "values": {"sites": {"Li": {"Vzz_1e21_V_per_m2": -0.008, "asymmetry": 0.56, "isotope": "7Li", "quadrupole_coupling_size_MHz": 0.0081, "highest_NQR_line_MHz": 0.0043}, "Tl": {"Vzz_1e21_V_per_m2": -3.81, "asymmetry": 0.81}, "Eu": {"Vzz_1e21_V_per_m2": null}, "Cl1": {"Vzz_1e21_V_per_m2": 2.39, "asymmetry": 0.57, "Vzz_axis": "at 25° to its shortest bond (to Li)", "isotope": "35Cl", "quadrupole_coupling_size_MHz": 4.72, "highest_NQR_line_MHz": 2.48}, "Cl2": {"Vzz_1e21_V_per_m2": 2.89, "asymmetry": 0.55, "Vzz_axis": "at 31° to its shortest bond (to Li)", "isotope": "35Cl", "quadrupole_coupling_size_MHz": 5.71, "highest_NQR_line_MHz": 2.99}, "Cl3": {"Vzz_1e21_V_per_m2": 2.58, "asymmetry": 0.22, "Vzz_axis": "at 25° to its shortest bond (to Li)", "isotope": "35Cl", "quadrupole_coupling_size_MHz": 5.11, "highest_NQR_line_MHz": 2.57}}}, "ground_state": {"method": "r²SCAN+rVV10", "program": "dft", "energy_above_hull_meV_per_atom": 52, "magnetic_order": "antiferromagnetic", "kind_of_order_is_decided_in_this_method": false}, "notes_on_the_results": {"notes": ["In 10²¹ V/m², Vzz comes out as +0.87 (asymmetry 0.44) at Eu. That isn't given as a value, since the f shell isn't half full, and this calculation can't be relied on for which of its orbitals are filled.", "By Löwdin's projections, Cl1's p orbital along the axis of Vzz holds 1.81 electrons, and the two across it 1.83 each on average; Cl2's p orbital along the axis of Vzz holds 1.80 electrons, and the two across it 1.84 each on average; Cl3's p orbital along the axis of Vzz holds 1.80 electrons, and the two across it 1.83 each on average. These counts move charge from anions to cations, so they compare only between sites with like neighbours, and to about 0.03 electron. In our tests an imbalance of under 0.2 electron followed the gradient poorly.", "Where the asymmetry is near 1, Vzz's sign and axis say little.", "The remaining notes are on the crystal's structure and ground state.", "The crystal's relaxation began in space group P-1 with 20 atoms in the primitive cell, and ended within 0.03 Å of the higher symmetry of space group P2_1/c.", "Its Eu has a moment of about 6 μB, which marks it as trivalent, or nearly so. The real trivalent ion has no moment in its ground state, since its orbital moment, which is left out here, cancels its spin. r²SCAN+rVV10 also puts its one empty majority-spin 4f level at or just above the Fermi level, which closes any real gap or makes it far too narrow.", "The magnetic order is undecided, since the lowest states are too close to rank with confidence. The spins lie 7.2 Å or more apart and hardly couple, so they would be paramagnetic at all but the lowest temperatures.", "The gap depends on the order: in r²SCAN+rVV10 and on the same k-points, another state, with a net moment of 6.0 μB per formula unit, has a gap that is 0.06 eV narrower.", "The ground state's band edges weren't searched for again with spin–orbit coupling, so its gap with that may be too wide."]}, "run_times": {"this_property": ["r²SCAN+rVV10 single point with electric field gradients (40 atoms, 36 k-points, spin-polarised): 39 min on 16 vCPUs (Intel Xeon).", "r²SCAN+rVV10 single point (40 atoms, 36 k-points, spin-polarised): 30 min on 16 vCPUs (Intel Xeon).", "Together these used 18 vCPU-hours."]}}